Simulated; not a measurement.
{"formula": "Sr2Au3In6", "space_group": "P-62m", "property": "orbital make-up of the electronic states", "method": {"name": "r²SCAN, with Löwdin's projections of the states", "program": "our DFT code", "known_error": "In our tests on 61 crystals, our DFT code and VASP agreed within 0.05 eV on a centre and 1 point on a share nine times in ten, but another choice of orbitals often changes a share by 10 to 60% of itself, and typically moves a centre by 0.1 eV, or by 0.3 for an early metal's d and 0.7 for a metal's p."}, "notes": ["Our DFT code projects the states on free atoms' orbitals, made orthogonal by Löwdin's method, and our own script averages over energy, so counts and shares are approximate.", "A shell's centre is the mean energy of the middle 80% of its filled states, over all its element's atoms, and its marks are the means around their 10% and 90% points. Its count includes its share of the bonds, so a formally empty shell has one too.", "Energies are from the Fermi level, and states are counted down to −12 eV, or −17 for In 5s and In 5p. A shell may have gaps between its marks, so its centre is a mean and needn't be a level. Weight in a distant band can pull a mark far out, and the centre too.", "Densities of states are of both spins, and are converged to about 5%, except beside narrow peaks and in dips. Those at the Fermi level are averaged over about 0.1 eV, so beside a steep edge they take in its tail.", "The rest of the states lies in shells that aren't named, such as most elements' outer s, or in no orbital, as between the atoms. Most metals' empty p shells aren't projected on, so their neighbours' counts and shares take in part of that weight.", "The empty d shell of Sr is projected on for the shares, and not for the counts.", "The d shell of Sr is wide enough to take in part of the neighbours' states, so its weight at the Fermi level can be too high.", "These states are calculated without spin–orbit coupling, which would split Au 5d and In 5p."], "structure": {"cell": {"a": 8.511, "c": 4.555}, "sites": [["Sr", "2c", "1/3", "2/3", 0], ["Au", "3g", 0.3777, 0, 0.5], ["In", "3f", 0.2001, 0, 0], ["In", "3g", 0.6959, 0, 0.5]], "relaxed_in": "r²SCAN", "starting_structure": "a calculated one from the Alexandria database"}, "values": {"filled_shells": {"Au 5d": {"electrons_per_atom": 9.6, "centre_eV": -4.81, "lower_mark_eV": -5.6, "upper_mark_eV": -3.8}, "In 5s": {"electrons_per_atom": 1.3, "centre_eV": -5.42, "lower_mark_eV": -8.5, "upper_mark_eV": -1.5}, "In 5p": {"electrons_per_atom": 2.3, "centre_eV": -2.88, "lower_mark_eV": -7.0, "upper_mark_eV": -0.4}}, "states_at_the_fermi_level_per_eV_per_atom": 0.33, "mean_states_per_eV_per_atom_in_ranges_from_the_fermi_level": {"−1.5 to 0 eV": 0.46, "−0.3 to 0 eV": 0.46, "0 to 0.3 eV": 0.32, "0 to 1.5 eV": 0.3}, "shares_at_the_fermi_level_percent": {"In 5p": 60, "Sr 4d": 16, "In 5s": 9, "Au 5d": 5, "the rest": 10}, "states_at_the_fermi_level_per_eV_per_atom_of_its_element": {"Sr 4d": 0.3, "Au 5d": 0.06, "In 5s": 0.055, "In 5p": 0.36}}, "ground_state": {"method": "r²SCAN", "program": "our DFT code", "energy_above_hull_meV_per_atom": 15, "magnetic_order": "none"}, "notes_on_the_results": {"notes": ["Within 1.5 eV of the Fermi level the density of states, per eV and atom and averaged over about 0.1 eV, is highest (0.51) at −0.25 eV. It stays above half of that from −2.23 to +1.28 eV, which reaches beyond those 1.5 eV. Within 1.5 eV of the Fermi level it is lowest (0.22) at +1.45 eV."]}, "run_times": {"this_property": ["Our DFT code, r²SCAN single point with density of states, 2 runs (11 atoms, 200 k-points, 1,215-point k-mesh for the density of states): 29 to 31 s each on 16 vCPUs (AMD EPYC).", "Of these, the runs added for the analysis of the shells (methods run: r²SCAN) used 7.7 vCPU-minutes.", "Of these, the runs added for the analysis of the Fermi level (methods run: r²SCAN) used 8.3 vCPU-minutes.", "A calculation may also rest on runs that weren't added for it."]}}